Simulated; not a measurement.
{"formula": "Cs3KCo2Cl8", "space_group": "P-3m1", "property": "refractive index and optical absorption", "method": {"name": "r²SCAN+U+rVV10 by independent particles, moved to HSE06's gap, without excitons, local fields, phonons or spin–orbit coupling", "program": "dft", "known_error": "We have no test on magnets, and in our tests on 54 other crystals with direct gaps over 1.2 eV, it missed the refractive index measured below the gap by 3% on average."}, "notes": ["In a magnet one shift for all transitions is crude, and those within an ion's own shell, which colour many such crystals, are missing.", "The onsets share the error of HSE06's gap. In our tests on 44 magnetic insulators of 3d metals, HSE06 missed the measured gap, mostly an edge of absorption, by 0.7 eV on average, and was usually too wide.", "The remaining notes are on the crystal's structure and ground state.", "In our tests on five chlorides and bromides, the gap in r²SCAN with a U was up to 1.5 eV too narrow.", "r²SCAN+U+rVV10 can choose the wrong magnetic order, or give one to a crystal that really has none."], "caution": "Some of these results are doubtful; see the notes after them.", "structure": {"cell": {"a": 7.402, "c": 9.634}, "sites": [["Cs", "1a", 0, 0, 0], ["Cs", "2d", "1/3", "2/3", 0.3718], ["K", "1b", 0, 0, 0.5], ["Co", "2d", "1/3", "2/3", 0.7995], ["Cl", "2d", "1/3", "2/3", 0.0305], ["Cl", "6i", 0.1718, 0.8282, 0.701]], "relaxed_in": "r²SCAN+U+rVV10 (U = 2.3 eV on Co)", "starting_structure": "a calculated one from the Alexandria database"}, "values": {"refractive_index_at_long_wavelengths": 1.62, "electronic_permittivity": 2.63, "refractive_index_at_589_nm": 1.64, "refractive_index_at_589_nm_by_polarisation": {"across c": 1.63, "along c": 1.67}, "birefringence_at_long_wavelengths": 0.034, "birefringence_at_589_nm": 0.038, "abbe_number": 44, "onset_of_direct_absorption_at_1_per_μm_eV": 4.69, "onset_above_band_gap_eV": 0.05, "onset_of_direct_absorption_at_10_per_μm_eV": 5.0, "direct_absorption_at_589_nm_per_μm": 0, "efficiency_of_an_ideal_solar_cell_0.5_μm_thick_by_direct_absorption_percent": 0.0}, "ground_state": {"method": "r²SCAN+U+rVV10", "program": "dft", "energy_above_hull_meV_per_atom": 38, "magnetic_order": "antiferromagnetic", "kind_of_order_is_decided_in_this_method": false}, "notes_on_the_results": {"notes": ["Every transition is moved up by 1.04 eV, which makes the least direct gap 4.65 eV, as in HSE06. That is also its band gap, to within 0.02 eV.", "The transition across r²SCAN+U+rVV10's least direct gap is weak: its Kane energy 2|p|²/m is 0.01 eV, as a mean over polarisations (0.02 across c and 0.00 along c). The first transition at that point whose mean Kane energy is 1 eV or more lies 2.19 eV higher.", "Some polarisation reaches 1 per μm at 4.66 eV, and at 4.94 eV all of them do, a spread of 0.28 eV. By axis, it is first reached at 4.68 eV across c and 4.77 eV along c. In between, the strongest absorption falls back to 0.05 per μm, at 4.87 eV.", "Up to 12 eV, the mean ε₂, smoothed by 0.1 eV, has peaks of 0.50 at 5.0 eV, 0.67 at 5.9 eV, 2.4 at 8.4 eV and 3.3 at 11.2 eV.", "The order of its spins splits polarisations that the given structure makes alike, so the spread of the onsets is unsure, and the birefringence may owe something to that order.", "The remaining notes are on the crystal's structure and ground state.", "The magnetic order is undecided, since the lowest states are too close to rank with confidence.", "The gap depends on the order: in r²SCAN+U+rVV10 and on the same k-points, another state, with a net moment of 6.0 μB per formula unit, has a gap that is 0.10 eV narrower."]}, "run_times": {"this_property": ["HSE06 single point with band energies (28 atoms, 8 k-points, bands at 5 k-points, spin-polarised): 1.7 min on 32 vCPUs (Intel Xeon).", "r²SCAN+U+rVV10 single point with independent-particle optics (28 atoms, 72 k-points, 303 bands, k·p interpolation between the k-points, spin-polarised): 5.8 min on 16 vCPUs (Intel Xeon).", "r²SCAN+U+rVV10 single point with independent-particle optics (28 atoms, 72 k-points, 1 k-point for the optics, 94 empty bands, spin-polarised): 4.3 min on 16 vCPUs (Intel Xeon).", "Together these used 3.6 vCPU-hours."]}}